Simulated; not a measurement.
{"formula": "Zr2NbRu", "space_group": "P4/mmm", "property": "Bader charges", "method": {"name": "r²SCAN, with Bader's analysis of the density", "program": "our DFT code", "known_error": "In our tests on over 100 crystals, our DFT code's and VASP's mean charges of an element differed by 0.01 e in the median, and by about 0.3 e at most, in perchlorates, where our DFT code's match a calculation with all the electrons."}, "notes": ["A Bader charge is not an oxidation state: in a salt it's usually smaller, and in an alloy it also counts how the atoms share the space.", "Our own script averages the atoms' charges, and gives any maximum of the density on a bond between two like atoms of a non-metal or metalloid to those atoms.", "Electrons between the atoms, as in an electride, count as an atom's unless the density has a maximum there."], "structure": {"cell": {"a": 3.267, "c": 7.061}, "sites": [["Zr", "2g", 0, 0, 0.2702], ["Nb", "1c", 0.5, 0.5, 0], ["Ru", "1d", 0.5, 0.5, 0.5]], "relaxed_in": "r²SCAN", "starting_structure": "a calculated one from the Alexandria database"}, "values": {"mean_charges_e": {"Zr": 1.17, "Nb": -0.68, "Ru": -1.66}, "mean_basin_volumes_Å3": {"Zr": 14.9, "Nb": 23.0, "Ru": 22.5}}, "ground_state": {"method": "r²SCAN", "program": "our DFT code", "energy_above_hull_meV_per_atom": 80, "magnetic_order": "none"}, "run_times": {"this_property": ["Our DFT code, r²SCAN single point with Bader charges (4 atoms, 2,800 k-points): 18 s on 4 vCPUs (AMD EPYC)."]}}